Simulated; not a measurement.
{"material": "amorphous Ge₂₂S₆₃Te₁₅", "family": "selector and phase-change alloys", "design": {"base": "S", "second": "Ge", "second_percent": 22, "third": "Te", "third_percent": 15, "fourth": null, "fourth_percent": 0}, "nominal_atomic_percent": {"Ge": 22.0, "S": 63.0, "Te": 15.0}, "method": "One cell of this glass, which learned potentials quenched from the melt and DFT then relaxed. One cell's values scatter about the glass's. The melts were cooled under a load, which was chosen to bring six trial glasses near their measured densities. So fast a quench leaves more disorder than a real glass has, and the composition may really crystallise or unmix. VASP then calculated the cells in r²SCAN+rVV10 at one k-point, without spin. A cell counts as relaxed if no force is over 0.15 eV/Å. A learned potential proposes how the ions follow a strain or a field, and directions in which it slides are pinned. That can leave one cell's modulus a fifth too high. The moduli are Voigt's averages, an upper bound. Neighbours are counted within 0.4 Å of the sum of their covalent radii but not across four-membered rings, and their means are over the atoms. The mean bond length averages each kind of bond's median. The formation energy is from the elements' crystals and molecules, whose runs had their own cutoff and k-meshes, with no correction. The electrons' responses are plain r²SCAN's. The spectrum is of independent electrons on a finer mesh, with the empty bands raised by HSE06's shift. Tauc's line is fitted where α is 100,000 to 400,000 per cm. The index is at 1550 nm, from that spectrum alone. The index leaves out the defects' absorption, below the Tauc gap or under 0.25 eV in r²SCAN. A nearly gapless cell's index can be a fifth from the others'.", "check_against_measurements": {"summary": "Against measurements on chalcogenide films and glasses, this method's mean error, and its root-mean-square error in a change, were: density 3% low and 4% (32 cases, and 1 with no value); Young's modulus 14% low and 20% (32 cases); index 7% high and 11% (18 cases); dielectric constant κ 4% high and 24% (8 cases, and 2 with no value); Tauc gap 22% low and 29% (27 cases). Over amorphous materials of all sorts, they were 1% high and 2% for 50 bond lengths, and 1% high and 13% for 53 coordination numbers. Between like materials the Tauc gap did no better than predicting no change. There were too few cases to judge dielectric constant κ. No formation energy or thermal conductivity was compared.", "properties": {"density": {"bar": "met", "least_change_taken_as_resolved": "10%"}, "Young's modulus": {"bar": "missed, with an error in a change of 20%, against a bar of 13% and 44% for predicting no change", "least_change_taken_as_resolved": "22%"}, "refractive index": {"bar": "missed, with an error in a change of 11%, against a bar of 3.5% and 22% for predicting no change", "least_change_taken_as_resolved": "13%"}, "mean bond length": {"bar": "missed, with an error in a change of 2.7% among films, against a bar of 2% and 22% for predicting no change", "least_change_taken_as_resolved": "4%"}, "mean coordination number": {"bar": "missed, with an error in a change of 13% (15% among films), against a bar of 10% and 69% for predicting no change", "least_change_taken_as_resolved": "17%"}}, "failed": {"Tauc gap, between like materials": "an error in a change of 29%, against a bar of 9% and 24% for predicting no change"}}, "atoms_in_the_cell": {"Ge": 22, "S": 63, "Te": 15}, "density_g_per_cm3": 3.095, "youngs_modulus_gpa": 13.657, "mean_coordination": 2.46, "mean_bond_length_angstrom": 2.282, "formation_energy_ev_per_atom": -0.154, "bulk_modulus_gpa": 10.854, "shear_modulus_gpa": 5.292, "failures": [], "structure_from_the_learned_potential": {"cubic_cell_side_angstrom": 14.271, "positions_angstrom": {"Ge": [[1.952, 1.729, 1.568], [10.986, 10.033, 8.709], [6.356, 0.182, 11.108], [2.212, 6.951, 8.302], [10.129, 3.224, 8.218], [0.951, 0.635, 8.346], [5.467, 11.273, 3.297], [3.389, 1.333, 12.422], [7.639, 9.498, 1.092], [13.391, 12.117, 7.707], [8.038, 3.282, 10.647], [5.601, 7.618, 13.423], [6.354, 2.649, 13.385], [14.117, 8.694, 7.997], [12.326, 1.035, 6.675], [6.774, 12.529, 8.26], [9.925, 11.453, 14.1], [2.628, 12.701, 2.115], [2.331, 6.817, 14.084], [8.306, 9.342, 7.811], [7.46, 13.647, 5.161], [1.276, 5.949, 11.479]], "S": [[10.088, 10.051, 6.654], [9.017, 0.634, 4.116], [0.352, 6.743, 7.058], [2.37, 3.795, 2.381], [4.542, 3.223, 12.243], [0.264, 1.775, 0.114], [4.848, 5.226, 7.059], [3.587, 0.854, 0.301], [4.223, 13.817, 11.331], [11.138, 5.018, 12.909], [11.589, 4.864, 7.974], [7.837, 7.266, 7.154], [2.573, 5.298, 9.749], [5.927, 6.601, 11.424], [3.79, 3.673, 6.257], [13.08, 2.169, 4.919], [13.518, 5.604, 10.641], [4.899, 7.817, 10.136], [1.925, 7.951, 12.208], [10.123, 2.574, 10.34], [6.322, 10.382, 7.734], [1.417, 1.769, 11.459], [4.861, 12.807, 1.835], [8.882, 7.104, 3.434], [10.628, 9.504, 13.292], [7.724, 7.644, 14.166], [8.274, 2.657, 1.705], [12.253, 6.47, 12.041], [1.809, 0.23, 3.189], [3.873, 6.989, 6.752], [7.738, 5.048, 9.325], [2.259, 1.929, 9.569], [12.648, 13.232, 5.941], [1.78, 8.996, 9.091], [8.474, 13.286, 7.104], [12.339, 8.373, 9.256], [11.831, 12.005, 9.297], [8.075, 3.923, 7.63], [1.469, 4.869, 13.425], [13.156, 1.399, 8.69], [6.273, 2.926, 1.33], [7.893, 4.083, 12.706], [13.764, 10.278, 6.491], [9.157, 9.526, 9.867], [7.49, 12.678, 10.391], [10.513, 13.153, 12.806], [4.404, 6.402, 0.565], [3.844, 11.039, 4.813], [10.202, 1.536, 6.809], [1.51, 12.147, 0.306], [4.71, 9.633, 13.139], [6.562, 1.869, 9.697], [5.468, 0.328, 5.419], [7.457, 11.627, 4.173], [1.031, 12.715, 8.716], [1.31, 8.233, 1.174], [1.765, 0.995, 6.325], [7.686, 11.409, 14.247], [2.301, 10.921, 3.447], [8.642, 0.67, 2.095], [5.771, 9.271, 2.286], [10.665, 11.934, 1.846], [7.166, 0.574, 13.128]], "Te": [[4.651, 13.857, 7.607], [0.801, 3.193, 5.882], [4.338, 3.643, 3.789], [12.874, 12.694, 12.856], [12.73, 5.105, 4.272], [12.38, 2.06, 1.155], [7.076, 7.77, 4.895], [11.724, 8.469, 1.005], [5.531, 10.036, 10.877], [13.398, 12.152, 1.267], [13.109, 7.825, 3.929], [10.614, 5.731, 5.938], [1.521, 7.4, 3.429], [11.911, 4.768, 0.999], [9.792, 9.403, 2.811]]}}, "structure_relaxed_by_dft": {"cubic_cell_side_angstrom": 14.371, "positions_angstrom": {"Ge": [[2.054, 1.794, 1.515], [11.021, 10.094, 8.784], [6.418, 0.247, 11.175], [2.17, 6.919, 8.358], [10.22, 3.281, 8.272], [0.937, 0.62, 8.355], [5.51, 11.362, 3.31], [3.434, 1.412, 12.467], [7.691, 9.547, 1.103], [13.439, 12.176, 7.787], [8.125, 3.364, 10.724], [5.637, 7.702, 13.524], [6.427, 2.686, 13.478], [14.153, 8.694, 8.074], [12.358, 1.015, 6.735], [6.793, 12.629, 8.353], [10.014, 11.53, 14.236], [2.664, 12.862, 2.186], [2.351, 6.899, 14.181], [8.321, 9.424, 7.884], [7.466, 13.716, 5.24], [1.319, 6.014, 11.56]], "S": [[10.119, 10.117, 6.728], [8.971, 0.668, 4.181], [0.284, 6.73, 7.132], [2.599, 3.845, 2.339], [4.628, 3.293, 12.326], [0.368, 1.772, 0.055], [4.798, 5.193, 7.056], [3.678, 0.89, 0.243], [4.27, 14.007, 11.344], [11.279, 5.112, 12.95], [11.742, 4.865, 7.98], [7.833, 7.352, 7.231], [2.613, 5.308, 9.833], [5.942, 6.702, 11.506], [3.752, 3.64, 6.22], [13.074, 2.084, 4.913], [13.653, 5.742, 10.711], [4.904, 7.931, 10.237], [2.007, 8.012, 12.274], [10.218, 2.651, 10.409], [6.333, 10.484, 7.823], [1.482, 1.91, 11.453], [4.892, 12.897, 1.839], [8.912, 7.108, 3.535], [10.606, 9.51, 13.456], [7.737, 7.642, 14.336], [8.38, 2.57, 1.668], [12.418, 6.575, 12.149], [1.911, 0.36, 3.2], [3.825, 6.966, 6.801], [7.817, 5.137, 9.406], [2.284, 1.931, 9.546], [12.691, 13.296, 6.019], [1.721, 8.953, 9.183], [8.5, 13.357, 7.175], [12.351, 8.405, 9.328], [11.899, 12.051, 9.4], [8.174, 4.037, 7.699], [1.497, 4.935, 13.509], [13.252, 1.418, 8.72], [6.404, 3.039, 1.323], [7.991, 4.115, 12.81], [13.795, 10.31, 6.583], [9.175, 9.624, 9.949], [7.514, 12.794, 10.483], [10.719, 13.235, 12.976], [4.414, 6.495, 0.584], [3.902, 11.151, 4.857], [10.226, 1.53, 6.913], [1.563, 12.346, 0.363], [4.762, 9.724, 13.243], [6.652, 1.941, 9.777], [5.425, 0.2, 5.492], [7.508, 11.734, 4.191], [0.985, 12.8, 8.776], [1.29, 8.339, 1.137], [1.713, 0.927, 6.301], [7.751, 11.446, 14.33], [2.299, 11.119, 3.566], [8.613, 0.595, 2.148], [5.826, 9.347, 2.329], [10.688, 11.935, 1.925], [7.217, 0.597, 13.214]], "Te": [[4.704, 14.027, 7.771], [0.742, 3.099, 5.762], [4.433, 3.427, 3.842], [12.997, 12.499, 12.927], [12.776, 5.085, 4.206], [12.581, 2.05, 1.06], [7.132, 7.856, 4.953], [11.805, 8.562, 1.015], [5.617, 10.099, 10.983], [13.561, 12.268, 1.291], [13.202, 7.822, 3.981], [10.742, 5.725, 5.95], [1.498, 7.602, 3.416], [12.003, 4.744, 0.918], [9.854, 9.445, 2.83]]}}, "run_times": ["melt and quench on a learned NEP in LAMMPS, and an anneal on PET-MAD-S 1.6, 6 runs (100 atoms): 906 to 940 s each on 4 vCPUs (AMD EPYC).", "r²SCAN+rVV10 relaxation in VASP, 6 runs (100 atoms): 739 to 1,735 s each on 16 vCPUs (AMD EPYC, Intel Xeon).", "r²SCAN response to a field in VASP, 2 runs (100 atoms): 1,862 to 3,242 s each on 16 vCPUs (AMD EPYC).", "r²SCAN+rVV10 force constants in VASP, 2 runs (100 atoms): 829 to 977 s each on 16 vCPUs (AMD EPYC).", "r²SCAN+rVV10 elastic constants in VASP, 6 runs (100 atoms): 1,189 to 1,757 s each on 16 vCPUs (AMD EPYC).", "HSE06 levels in VASP, 4 runs (100 atoms): 183 to 861 s each on 16 vCPUs (AMD EPYC).", "r²SCAN optical spectrum in VASP, 4 runs (100 atoms): 401 to 1,154 s each on 16 vCPUs (AMD EPYC, Intel Xeon).", "r²SCAN response to a field in VASP, with no result, 2 runs: 72 to 177 s each on 16 vCPUs (AMD EPYC, Intel Xeon)."]}